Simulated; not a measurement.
{"formula": "SrMgAuGa2", "space_group": "Imm2", "property": "Mössbauer parameters", "of": {"nucleus": "197Au"}, "method": {"name": "r²SCAN", "program": "dft", "known_error": "Those of linear gold(I) were 11 to 38% too small, and those of square-planar gold(III) up to 1.9 mm/s off, most of all where the measured one is near zero."}, "notes": ["Spin–orbit coupling is left out, which can move the gradients at and beside Au. In our tests it moved some heavy elements' by next to nothing, and Bi's in Bi₂Se₃ by over half.", "The line was fitted to shifts from −1.47 to +2.45 mm/s, so one outside that range may be further off."], "structure": {"cell": {"a": 4.322, "b": 4.459, "c": 11.459}, "sites": [["Sr", "2a", 0, 0, 0], ["Mg", "2b", 0, 0.5, 0.25], ["Au", "2a", 0, 0, 0.6126], ["Ga", "2a", 0, 0, 0.3865], ["Ga", "2b", 0, 0.5, 0.7527]], "relaxed_in": "r²SCAN", "starting_structure": "a calculated one from the Alexandria database"}, "values": {"sites": {"Au": {"isomer_shift_mm_per_s": null, "quadrupole_splitting_mm_per_s": 1.91, "Vzz_1e21_V_per_m2": 17.6, "asymmetry": 0.35, "Vzz_axis": "along a"}}}, "ground_state": {"method": "r²SCAN", "program": "dft", "energy_above_hull_meV_per_atom": 27, "magnetic_order": "none"}, "notes_on_the_results": {"notes": ["The parameters are for atoms at rest. Velocities are for the γ ray of 77.3 keV. The splitting has the sign of eQVzz, for the ground level's tabulated quadrupole moment Q of +547 mb (Stone, IAEA, INDC(NDS)-0833, 2021).", "At Au the isomer shift comes out as +5.13 mm/s.", "By Löwdin's projections in the DFT code, Au's d orbitals hold 9.66 electrons, and dxy + dx²−y² − (dxz + dyz)/2 − dz² is −0.03, with z along the axis of Vzz. These counts move charge from anions to cations, so they compare only between sites with like neighbours, and to about 0.03 electron. A positive imbalance makes Vzz more positive, but uneven p orbitals, which aren't counted, often outweigh it.", "The isomer shift is against a source in Pt, from the density at the nucleus by a straight line that is fitted to the measured shifts of 12 sites. It misses those by nearly a fifth of their range, so the shift isn't given as a value."]}, "run_times": {"this_property": ["r²SCAN single point with electric field gradients (5 atoms, 3,840 k-points): 83 s on 4 vCPUs (Intel Xeon).", "r²SCAN single point with electric field gradients on a coarser k-mesh as a check (5 atoms, 1,600 k-points): 82 s on 4 vCPUs (Intel Xeon).", "r²SCAN single point (5 atoms, 864 k-points): 34 s on 4 vCPUs (AMD EPYC).", "Together these used 13 vCPU-minutes."]}}